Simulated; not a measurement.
{"formula": "SrCu6Si2", "space_group": "P4/mmm", "property": "orbital make-up of the electronic states", "method": {"name": "r²SCAN, with Löwdin's projections of the states", "program": "our DFT code", "known_error": "In our tests on 61 crystals, our DFT code and VASP agreed within 0.05 eV on a centre and 1 point on a share nine times in ten, but another choice of orbitals often changes a share by 10 to 60% of itself, and typically moves a centre by 0.1 eV, or by 0.3 for an early metal's d and 0.7 for a metal's p."}, "notes": ["Our DFT code projects the states on free atoms' orbitals, made orthogonal by Löwdin's method, and our own script averages over energy, so counts and shares are approximate.", "A shell's centre is the mean energy of the middle 80% of its filled states, over all its element's atoms, and its marks are the means around their 10% and 90% points. Its count includes its share of the bonds, so a formally empty shell has one too.", "Energies are from the Fermi level, and states are counted down to −12 eV, or −17 for Si 3p. A shell may have gaps between its marks, so its centre is a mean and needn't be a level. Weight in a distant band can pull a mark far out, and the centre too.", "Densities of states are of both spins, and are converged to about 5%, except beside narrow peaks and in dips. Those at the Fermi level are averaged over about 0.1 eV, so beside a steep edge they take in its tail.", "The rest of the states lies in shells that aren't named, such as most elements' outer s, or in no orbital, as between the atoms. Most metals' empty p shells aren't projected on, so their neighbours' counts and shares take in part of that weight.", "The empty d shell of Sr is projected on for the shares, and not for the counts.", "The d shell of Sr is wide enough to take in part of the neighbours' states, so its weight at the Fermi level can be too high."], "structure": {"cell": {"a": 4.158, "c": 7.659}, "sites": [["Sr", "1a", 0, 0, 0], ["Cu", "1b", 0, 0, 0.5], ["Cu", "1d", 0.5, 0.5, 0.5], ["Cu", "4i", 0, 0.5, 0.3203], ["Si", "2h", 0.5, 0.5, 0.1654]], "relaxed_in": "r²SCAN", "starting_structure": "a calculated one from the Alexandria database"}, "values": {"filled_shells": {"Cu 3d": {"electrons_per_atom": 9.8, "centre_eV": -3.19, "lower_mark_eV": -4.5, "upper_mark_eV": -2.0}, "Si 3p": {"electrons_per_atom": 3.5, "centre_eV": -3.18, "lower_mark_eV": -6.3, "upper_mark_eV": -0.6}}, "states_at_the_fermi_level_per_eV_per_atom": 0.29, "mean_states_per_eV_per_atom_in_ranges_from_the_fermi_level": {"−1.5 to 0 eV": 0.42, "−0.3 to 0 eV": 0.3, "0 to 0.3 eV": 0.29, "0 to 1.5 eV": 0.27}, "shares_at_the_fermi_level_percent": {"Si 3p": 29, "Cu 3d": 24, "Sr 4d": 12, "the rest": 36}, "states_at_the_fermi_level_per_eV_per_atom_of_its_element": {"Sr 4d": 0.31, "Cu 3d": 0.1, "Si 3p": 0.37}}, "ground_state": {"method": "r²SCAN", "program": "our DFT code", "energy_above_hull_meV_per_atom": 42, "magnetic_order": "none"}, "notes_on_the_results": {"notes": ["Within 1.5 eV of the Fermi level the density of states, per eV and atom and averaged over about 0.1 eV, is highest (0.58) at the lower end of that range. Within 1.5 eV of the Fermi level it is lowest (0.21) at the upper end of that range."]}, "run_times": {"this_property": ["Our DFT code, r²SCAN single point with density of states, 2 runs (9 atoms, 405 k-points, 2,304-point k-mesh for the density of states): 14 to 26 s each on 16 vCPUs.", "Of these, the runs added for the analysis of the shells (methods run: r²SCAN) used 3.7 vCPU-minutes.", "Of these, the runs added for the analysis of the Fermi level (methods run: r²SCAN) used 6.9 vCPU-minutes.", "A calculation may also rest on runs that weren't added for it."]}}